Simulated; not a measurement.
{"title": "FNO replacing OH on (*O)₃Si(OH), on α-cristobalite SiO₂(101) with 4.9 single silanols per nm²", "sort": "exchange of an end group", "process": "chemical etching, by neutral molecules or atoms in a vacuum, with no ions, light or solvent", "equation": "(*O)₃Si(OH) + FNO(g) → (*O)₃SiF + OH(NO)(g)", "notation": "A star marks an atom that is bound to the rest of the solid, a dot a dangling bond, and (g) one molecule or atom in the gas.", "surface": "α-cristobalite SiO₂(101) with 4.9 single silanols per nm².", "molecules": ["FNO, nitrosyl fluoride"], "series": [{"series": "A molecule breaks one of a surface atom's bonds (the proton's relay: none; the surface: α-cristobalite SiO₂(101) with 4.9 single silanols per nm²; the site: 1; the bond: to OH; the atom's end groups: (OH); the atom's bonds to the solid: 3)", "what_changes": "the etchant", "here": "FNO"}, {"series": "A molecule breaks one of a surface atom's bonds (the etchant: FNO; the proton's relay: none; the atom's end groups: (OH); the atom's bonds to the solid: 3; the kind of bond: an end group's)", "what_changes": "the surface and its site", "here": "α-cristobalite SiO₂(101) with 4.9 single silanols per nm²; site 1; (*O)₃Si(OH); bond to OH"}], "method": {"slab": "The slab was cut from the bulk crystal, with two sheets of tetrahedra. Its lowest layers are held at the bulk's places, and their cut bonds are capped with H. Its top was annealed with the learned potential PET-MAD-S 1.6, and r²SCAN+rVV10 then chose among several forms. For this record DFT relaxed all but the 40 held atoms of the slab's 112 (Si₃₂H₁₆O₆₄), in a periodic cell of 12.86 by 12.86 Å at 99° (1.63 nm²) that is 25 Å high.", "dft": "Plane-wave PAW DFT, with a cutoff of 570 eV (around which the plane waves fade out), the Γ point alone, Gaussian smearing of 0.01 eV and a dipole correction. Each gas is one molecule in a box, at the same cutoff. Structures were converged on r²SCAN+rVV10's own forces, to 0.03 eV/Å unless a doubt says otherwise, by our optimiser, in which a learned potential only chooses the next point. Each energy is then a single point with a search for lower electronic states, magnetic ones included. The values in HSE06-D3(BJ), rev-vdW-DF2, RPBE and ωB97M-V are such single points on r²SCAN+rVV10's structures, and not those methods' own minima or saddles. RPBE has no dispersion term, so can put a state that dispersion binds, as it does a large adsorbed molecule, far too high.", "search": "Paths were searched with the potential PET-MAD (PET-MAD-S 1.6, learned from r²SCAN without spin), with D3(BJ) added. From 1 choice of reacting atoms it relaxed 175 poses with the bonds half made, tried to climb from 25 of them to saddles, and drove the bonds from 16 other starts, and found 5 paths, repeats included. 5 of the lowest paths were then tried in DFT. The record gives one that runs downhill from the gas if there is one, and otherwise the lowest, preferring those without side reactions. Each saddle has a negative curvature in DFT, and was followed down on both sides. A lower path, or another reaction altogether, may exist. Any barrier between the gas and the path's start wasn't searched for in DFT. Beside those counts, a second search from 34 new starts, with another learned potential, offered DFT two further paths. The path that is given came from it. Paths that begin after some other reaction were refused. That was so for 28 of the first search's tries, so another reaction may come first. The lowest product was also sought by a second search, from new starts.", "clusters": "A value “on a cluster” is the slab's in ωB97M-V, plus the named method's less ωB97M-V's on H4FNO5Si, which is cut from each structure around the reacting atoms, with H on its 3 cut bonds. A gas is its own cluster. Those runs are the DFT code's, all-electron and scalar-relativistic, with the functionals in x2c-TZVPPall with added diffuse functions, and with no counterpoise correction. CCSD(T) is on restricted Hartree–Fock orbitals, with a frozen core and frozen natural orbitals, in x2c-TZVPPall, and MP2 adds the step to x2c-QZVPPall with diffuse functions, without extrapolating. Whatever the cluster leaves out, such as most of a molecule's binding by dispersion, stays the hybrid's. As a test of the cut, the change from r²SCAN+rVV10 to ωB97M-V in the barrier differs by 0.03 eV between cluster and slab, or 4% of that value. The lowest product has a cluster of its own, around its reacting atoms and any other changed bonds, which is cut from the surface before the step too. No test of that cut is given.", "zero_point_terms": "They are harmonic, from the vibrations of 9 atoms at and around the reacting bonds, with all the others held.", "warnings": "The optimiser's points go through the program's interface for dynamics, which can warn of a trajectory's energy whenever the search jumps to an unrelated structure. A real change of electronic state at a given structure shows against its single point, and is then listed as a doubt."}, "known_errors": ["Where 17 saddles from the same search were set against experiments, mostly for small molecules on silicon and metals, r²SCAN+rVV10's energy from the gas was off by 0.38 eV on average (70% of their mean size), and too low in 16. Against seven measured activation energies of eliminations from silanes, halodisilanes and germanes in the gas, r²SCAN+rVV10 with zero-point terms was off by 0.18 eV on average (8%), and missed our mark on the changes between like reactions (0.28 eV off, or about 100% of their mean size). On those molecules ωB97M-V (7%) and CCSD(T) (5%) met our marks. The highest step of one atom's removal didn't predict the measured activation energies of eight whole etches of Si and SiO₂, and missed our mark. Three of those, all by halogens or their atoms, had a stage for which no path to a stable product was found, and the other five were off by 0.8 eV on average (about 80%).", "In a random 44 steps with a whole barrier, a harder search from another seed moved that by a mean 0.04 eV (3%), and lowered no highest saddle by over 0.05 eV, but in two it found only a barrier 0.3 or 0.5 eV (5 or 48%) higher. Of eight with a partial or stray path, it lowered one by 1.05 eV (75% of those barriers' mean). Of 11 with no barrier, it gave a saddle in one. ", "Energies are electronic ones, extrapolated to no smearing, with no zero-point, thermal or entropy terms and no spin–orbit coupling. They hold for this slab and coverage, and the slab's size wasn't varied for this case."], "doubts": ["In this step both of the molecule's halves form new bonds. A step in which one atom is taken and the rest escapes as a radical wasn't searched, and may be easier."], "reacting_bonds": {"mechanism_searched": "The reacting Si atom gains F, and the O atom from which it parts gains NO.", "site_and_mechanism": "directly", "bonds_to_form": ["Si81–F113", "O105–N114"], "bonds_to_break": ["F113–N114", "Si81–O105"]}, "outcome": "Two saddles were found on the path.", "values": [{"quantity": "barrier", "definition": "The energy of saddle 1 less that of the adsorbed complex. It's the path's largest rise from a minimum to a later saddle. The path itself starts 0.14 eV above the latter, and no barrier between those two was calculated. Each method takes its own largest such value, among the sound states that it calculated, so in RPBE it's from the adsorbed complex to saddle 2.", "eV": {"r²SCAN+rVV10": 0.64, "CCSD(T) on a cluster": 0.84, "HSE06-D3(BJ)": 0.78, "rev-vdW-DF2": 0.64, "RPBE": 0.83, "ωB97M-V": 0.75}, "agreement": "The slab's 4 methods with dispersion span 0.14 eV, or 22% of r²SCAN+rVV10's value.", "zero_point_term_to_add_eV": {"r²SCAN+rVV10": 0.01}}, {"quantity": "saddle's energy from the gas", "definition": "The energy of saddle 1 less that of the reactants apart. It's negative where the saddle lies below the gas's level. Each method takes its own largest such value, among the sound states that it calculated, so in RPBE it's from the reactants apart to saddle 2.", "eV": {"r²SCAN+rVV10": 0.14, "CCSD(T) on a cluster": 0.39, "HSE06-D3(BJ)": 0.4, "rev-vdW-DF2": 0.22, "RPBE": 0.71, "ωB97M-V": 0.32}, "agreement": "The slab's 4 methods with dispersion agree on the sign, and span 0.26 eV, or 186% of r²SCAN+rVV10's value. RPBE, without dispersion, has the same sign as r²SCAN+rVV10.", "zero_point_term_to_add_eV": {"r²SCAN+rVV10": 0.05}}, {"quantity": "reverse barrier", "definition": "The energy of saddle 1 less that of the path's end. It's the largest such rise on the way back from the path's end. Each method takes its own largest such value, among the sound states that it calculated, so in RPBE it's from the path's end to saddle 2.", "eV": {"r²SCAN+rVV10": 0.96, "CCSD(T) on a cluster": 1.27, "HSE06-D3(BJ)": 1.3, "rev-vdW-DF2": 0.94, "RPBE": 1.29, "ωB97M-V": 1.17}, "agreement": "The slab's 4 methods with dispersion span 0.36 eV, or 38% of r²SCAN+rVV10's value.", "zero_point_term_to_add_eV": {"r²SCAN+rVV10": -0.02}}, {"quantity": "largest rise", "definition": "Each method's own largest rise from one state to a later one, between the reactants and the products, among the states that it calculated. In r²SCAN+rVV10 it's from the adsorbed complex to saddle 1.", "eV": {"r²SCAN+rVV10": 0.64, "CCSD(T) on a cluster": 0.84, "HSE06-D3(BJ)": 0.78, "rev-vdW-DF2": 0.64, "RPBE": 0.83, "ωB97M-V": 0.75}, "agreement": "The slab's 4 methods with dispersion span 0.14 eV, or 22% of r²SCAN+rVV10's value.", "zero_point_term_to_add_eV": {"r²SCAN+rVV10": 0.01}}, {"quantity": "adsorption energy", "definition": "The energy of the adsorbed complex less that of the reactants apart. It's negative where the gas binds, before it reacts. Only places near the reacting sites were searched.", "eV": {"r²SCAN+rVV10": -0.51, "CCSD(T) on a cluster": -0.45, "HSE06-D3(BJ)": -0.39, "rev-vdW-DF2": -0.43, "RPBE": -0.11, "ωB97M-V": -0.43}, "agreement": "The slab's 4 methods with dispersion agree on the sign, and span 0.12 eV, or 24% of r²SCAN+rVV10's value. RPBE, without dispersion, has the same sign as r²SCAN+rVV10.", "zero_point_term_to_add_eV": {"r²SCAN+rVV10": 0.04}}, {"quantity": "reaction energy", "definition": "The energy of the products apart less that of the reactants apart. It's negative where the step releases energy. The surface after was relaxed from this path's end, and may not be in its lowest form.", "eV": {"r²SCAN+rVV10": -0.43, "CCSD(T) on a cluster": -0.49, "HSE06-D3(BJ)": -0.51, "rev-vdW-DF2": -0.38, "RPBE": -0.5, "ωB97M-V": -0.45}, "agreement": "The slab's 4 methods with dispersion agree on the sign, and span 0.13 eV, or 30% of r²SCAN+rVV10's value. RPBE, without dispersion, has the same sign as r²SCAN+rVV10.", "zero_point_term_to_add_eV": {"r²SCAN+rVV10": 0.03}}, {"quantity": "reaction energy to the lowest product found", "definition": "The same equation's energy, to the lowest product of a separate search over sites and conformers, which a learned potential proposed and DFT relaxed. No path to that product was calculated. This case's series take this value. Its route or site: directly. In it Si81 is bonded to F113, O85, O57 and O78; F113 is bonded to Si81.", "eV": {"r²SCAN+rVV10": -0.52, "CCSD(T) on a cluster": -0.58, "HSE06-D3(BJ)": -0.6, "rev-vdW-DF2": -0.47, "RPBE": -0.56, "ωB97M-V": -0.55}, "agreement": "The slab's 4 methods with dispersion agree on the sign, and span 0.13 eV, or 25% of r²SCAN+rVV10's value. RPBE, without dispersion, has the same sign as r²SCAN+rVV10."}, {"quantity": "reaction energy before anything leaves", "definition": "The energy of the path's end less that of the reactants apart.", "eV": {"r²SCAN+rVV10": -0.82, "CCSD(T) on a cluster": -0.88, "HSE06-D3(BJ)": -0.91, "rev-vdW-DF2": -0.72, "RPBE": -0.58, "ωB97M-V": -0.84}, "agreement": "The slab's 4 methods with dispersion agree on the sign, and span 0.19 eV, or 23% of r²SCAN+rVV10's value. RPBE, without dispersion, has the same sign as r²SCAN+rVV10.", "zero_point_term_to_add_eV": {"r²SCAN+rVV10": 0.07}}, {"quantity": "desorption energy of what leaves", "definition": "The energy of the products apart less that of the path's end. It includes the surface's relaxation afterwards, and no barrier to it was searched for.", "eV": {"r²SCAN+rVV10": 0.4, "CCSD(T) on a cluster": 0.39, "HSE06-D3(BJ)": 0.4, "rev-vdW-DF2": 0.35, "RPBE": 0.08, "ωB97M-V": 0.39}, "agreement": "The slab's 4 methods with dispersion agree on the sign, and span 0.05 eV, or 13% of r²SCAN+rVV10's value. RPBE, without dispersion, has the same sign as r²SCAN+rVV10.", "zero_point_term_to_add_eV": {"r²SCAN+rVV10": -0.04}}], "rate_constants": {"about": "log₁₀ of rates in s⁻¹ over one saddle at one site, by harmonic transition-state theory. Each takes its method's energies, and r²SCAN+rVV10's quantum vibrations of the atoms that the zero-point terms cover, with those under 50 cm⁻¹ raised to that. The spread is that of the methods with dispersion. It isn't the whole error, since tunnelling, other paths, anharmonic motion and the other atoms' entropy are left out. None is given where a barrier is too low for the theory, or from a molecule that the method binds by under 3kT. They haven't been checked against measurements, and aren't rates of growth or etching.", "tables": [{"of": "From the gas over saddle 1. It's for a free site and an ideal gas at 1 Torr, and holds while adsorbed molecules mostly desorb again. None is given where they would mostly fill the site. In RPBE another of the path's rises is larger, so there the step can be slower than this.", "rates": [{"celsius": 25, "log10_per_second": {"r²SCAN+rVV10": -2.7, "CCSD(T) on a cluster": -7.0, "HSE06-D3(BJ)": -7.1, "rev-vdW-DF2": -4.0, "RPBE": -11.8, "ωB97M-V": -5.8}, "spread_in_decades": 4.4}, {"celsius": 250, "log10_per_second": {"r²SCAN+rVV10": -1.2, "CCSD(T) on a cluster": -3.6, "HSE06-D3(BJ)": -3.7, "rev-vdW-DF2": -2.0, "RPBE": -6.4, "ωB97M-V": -3.0}, "spread_in_decades": 2.5}, {"celsius": 600, "log10_per_second": {"r²SCAN+rVV10": -0.2, "CCSD(T) on a cluster": -1.7, "HSE06-D3(BJ)": -1.7, "rev-vdW-DF2": -0.7, "RPBE": -3.4, "ωB97M-V": -1.3}, "spread_in_decades": 1.5}]}, {"of": "From the adsorbed complex over saddle 1. The molecule can desorb instead, so this doesn't rank gases by how readily they react. In RPBE another of the path's rises is larger, so there the step can be slower than this.", "rates": [{"celsius": 25, "log10_per_second": {"r²SCAN+rVV10": 0.9, "CCSD(T) on a cluster": -2.4, "HSE06-D3(BJ)": -1.5, "rev-vdW-DF2": 0.9, "RPBE": -1.7, "ωB97M-V": -0.9}, "spread_in_decades": 3.3}, {"celsius": 250, "log10_per_second": {"r²SCAN+rVV10": 5.6, "CCSD(T) on a cluster": 3.7, "HSE06-D3(BJ)": 4.2, "rev-vdW-DF2": 5.5, "RPBE": null, "ωB97M-V": 4.5}, "spread_in_decades": 1.9}, {"celsius": 600, "log10_per_second": {"r²SCAN+rVV10": 8.0, "CCSD(T) on a cluster": 6.9, "HSE06-D3(BJ)": 7.2, "rev-vdW-DF2": 8.0, "RPBE": null, "ωB97M-V": 7.4}, "spread_in_decades": 1.1}]}, {"of": "Backwards from the path's end over saddle 1. The molecule can desorb instead, so this doesn't rank gases by how readily they react.", "rates": [{"celsius": 25, "log10_per_second": {"r²SCAN+rVV10": -4.5, "CCSD(T) on a cluster": -9.6, "HSE06-D3(BJ)": -10.3, "rev-vdW-DF2": -4.1, "RPBE": null, "ωB97M-V": -8.0}, "spread_in_decades": 6.2}, {"celsius": 250, "log10_per_second": {"r²SCAN+rVV10": 2.3, "CCSD(T) on a cluster": -0.6, "HSE06-D3(BJ)": -1.0, "rev-vdW-DF2": 2.5, "RPBE": null, "ωB97M-V": 0.3}, "spread_in_decades": 3.5}, {"celsius": 600, "log10_per_second": {"r²SCAN+rVV10": 6.0, "CCSD(T) on a cluster": 4.2, "HSE06-D3(BJ)": 4.0, "rev-vdW-DF2": 6.1, "RPBE": null, "ωB97M-V": 4.8}, "spread_in_decades": 2.1}]}]}, "notes": ["Where two minima follow each other on the path, the saddle between them wasn't located. They can differ in conformation or in bonding."], "states": {"about": "All of these are r²SCAN+rVV10's, unless a key names another method. An atom's number is its place in the cell, and a bonded neighbour is any atom within about 1.3 times the sum of the covalent radii, which at a saddle can be a mere contact. Energies count from the surface before the step, with any arriving gas far away. An imaginary wavenumber is from DFT's curvature along a direction that the optimiser's model gave, so its size is a lower limit. Stiff vibrations are the harmonic ones above 1300 cm⁻¹, of the atoms around the reacting bonds alone. A slab's gap and edges are those of the whole thin slab at its k-points, surface states and underside included, so they aren't the material's own. Where a molecule has no bound empty level, its LUMO is a state of its box. The dipole is the whole cell's, and is positive where its positive end is on top.", "in_order": [{"state": "the surface before the step", "is": "a minimum", "lengths_Å": {"Si81–O105": 1.63}, "stiff_vibrations_per_cm": [3803], "bonded_neighbours_Å": {"Si81": "O85 1.62, O78 1.62, O57 1.62, O105 1.63", "O105": "H109 0.96, Si81 1.63"}, "bader_charges_e": {"Si81": 3.35, "O105": -1.45}, "gap_eV": {"r²SCAN+rVV10": 6.72, "HSE06-D3(BJ)": 7.77}, "band_edges_from_the_vacuum_eV": {"r²SCAN+rVV10": {"highest_filled": -8.31, "lowest_empty": -1.59}, "HSE06-D3(BJ)": {"highest_filled": -9.17, "lowest_empty": -1.4}}, "dipole_e_Å": -0.08}, {"state": "the arriving gas", "is": "a molecule of NOF", "lengths_Å": {"F113–N114": 1.54}, "stiff_vibrations_per_cm": [1940], "bonded_neighbours_Å": {"F113": "N114 1.54", "N114": "O115 1.13, F113 1.54"}, "bader_charges_e": {"F113": -0.39, "N114": 0.81}, "homo_lumo_gap_eV": {"r²SCAN+rVV10": 4.05, "HSE06-D3(BJ)": 5.61}}, {"state": "the adsorbed complex", "is": "a minimum off the path, the lowest that was found with the gas whole, which may lie at another site", "energy_eV": -0.51, "lengths_Å": {"F113–N114": 1.7, "F113–H110": 1.73, "F113–H102": 1.84}, "stiff_vibrations_per_cm": [2079, 3740], "bonded_neighbours_Å": {"H102": "O98 0.97", "H110": "O106 0.97", "F113": "N114 1.70", "N114": "O115 1.10, F113 1.70"}, "bader_charges_e": {"H102": 0.65, "H110": 0.65, "F113": -0.52, "N114": 0.93, "sum over the atoms from the gas": 0.0}, "gap_eV": {"r²SCAN+rVV10": 2.58, "HSE06-D3(BJ)": 4.1}, "dipole_e_Å": 0.28}, {"state": "the path's start", "is": "a minimum", "energy_eV": -0.36, "lengths_Å": {"Si81–F113": 3.62, "O105–N114": 2.64, "F113–N114": 1.65, "Si81–O105": 1.63}}, {"state": "saddle 1", "is": "a saddle", "energy_eV": 0.14, "lengths_Å": {"Si81–F113": 2.03, "O105–N114": 2.11, "F113–N114": 1.84, "Si81–O105": 1.67}, "angles_deg": {"N114–F113–Si81": 104, "O105–Si81–F113": 77, "F113–N114–O105": 72, "Si81–O105–N114": 107}, "imaginary_wavenumber_per_cm": 133, "stiff_vibrations_per_cm": [2070, 3549], "bonded_neighbours_Å": {"Si81": "O78 1.63, O85 1.63, O105 1.67, O57 1.68, F113 2.03", "O105": "H109 0.97, Si81 1.67", "F113": "Si81 2.03", "N114": "O115 1.10"}, "bader_charges_e": {"Si81": 3.37, "O105": -1.36, "F113": -0.63, "N114": 0.92}, "gap_eV": {"r²SCAN+rVV10": 2.99, "HSE06-D3(BJ)": 4.29}, "dipole_e_Å": 0.56}, {"state": "intermediate 1", "is": "a minimum", "energy_eV": 0.09, "lengths_Å": {"Si81–F113": 1.76, "O105–N114": 1.91, "F113–N114": 2.1, "Si81–O105": 1.72}}, {"state": "intermediate 2", "is": "a minimum", "energy_eV": 0.03, "lengths_Å": {"Si81–F113": 1.66, "O105–N114": 1.76, "F113–N114": 2.86, "Si81–O105": 1.82}}, {"state": "saddle 2", "is": "a saddle", "energy_eV": 0.04, "lengths_Å": {"Si81–F113": 1.64, "O105–N114": 1.68, "F113–N114": 2.81, "Si81–O105": 1.93}, "angles_deg": {"N114–F113–Si81": 92, "O105–Si81–F113": 80, "F113–N114–O105": 55, "Si81–O105–N114": 132}, "imaginary_wavenumber_per_cm": 45, "stiff_vibrations_per_cm": [1992, 3350], "bonded_neighbours_Å": {"Si81": "O78 1.63, O85 1.65, O57 1.69, O105 1.93, F113 1.64", "O105": "H109 0.99, N114 1.68, Si81 1.93", "F113": "Si81 1.64", "N114": "O115 1.12, O105 1.68"}, "bader_charges_e": {"Si81": 3.37, "O105": -1.03, "F113": -0.86, "N114": 0.78}, "gap_eV": {"r²SCAN+rVV10": 2.76, "HSE06-D3(BJ)": 4.27}, "dipole_e_Å": 0.4}, {"state": "the path's end", "is": "a minimum", "energy_eV": -0.82, "lengths_Å": {"Si81–F113": 1.57, "O105–N114": 1.42, "F113–N114": 3.47, "Si81–O105": 5.15}, "stiff_vibrations_per_cm": [1382, 1743, 3519], "bonded_neighbours_Å": {"Si81": "F113 1.57, O85 1.61, O78 1.61, O57 1.61", "O105": "H109 0.98, N114 1.42", "F113": "Si81 1.57", "N114": "O115 1.17, O105 1.42"}, "bader_charges_e": {"Si81": 3.37, "O105": -0.76, "F113": -0.86, "N114": 0.58}, "gap_eV": {"r²SCAN+rVV10": 3.51, "HSE06-D3(BJ)": 5.11}, "dipole_e_Å": -0.21}, {"state": "the surface after the step", "is": "a minimum", "lengths_Å": {"Si81–F113": 1.57}, "bonded_neighbours_Å": {"Si81": "F113 1.57, O85 1.61, O57 1.61, O78 1.61", "F113": "Si81 1.57"}, "bader_charges_e": {"Si81": 3.37, "F113": -0.86}, "gap_eV": {"r²SCAN+rVV10": 6.63, "HSE06-D3(BJ)": 7.66}, "band_edges_from_the_vacuum_eV": {"r²SCAN+rVV10": {"highest_filled": -8.04, "lowest_empty": -1.42}, "HSE06-D3(BJ)": {"highest_filled": -8.97, "lowest_empty": -1.31}}, "dipole_e_Å": 0.06}, {"state": "the leaving gas", "is": "a molecule of NHO₂", "lengths_Å": {"O105–N114": 1.45}, "stiff_vibrations_per_cm": [1775, 3748], "bonded_neighbours_Å": {"O105": "H109 0.97, N114 1.45", "N114": "O115 1.16, O105 1.45"}, "bader_charges_e": {"O105": -0.73, "N114": 0.59}, "homo_lumo_gap_eV": {"r²SCAN+rVV10": 3.55, "HSE06-D3(BJ)": 5.13}}]}, "structures": {"about": "Positions in Å of the reacting groups and the atoms that hold them, with the vacuum along +z. The minima and saddles are r²SCAN+rVV10's. The slab is periodic in its plane, so two bonded atoms may be printed a cell apart.", "the path's start": "O57 5.25 11.11 11.61; O78 3.70 13.05 12.42; Si81 5.05 12.22 12.77; O85 6.29 13.25 12.83; O105 4.90 11.48 14.21; H109 4.82 10.51 14.18; F113 3.50 14.06 15.48; N114 3.73 12.63 16.27; O115 2.78 12.07 16.33", "saddle 1": "O57 5.27 11.19 11.66; O78 3.67 12.99 12.43; Si81 5.02 12.25 12.95; O85 6.35 13.18 12.86; O105 4.92 11.08 14.13; H109 4.95 10.13 13.92; F113 4.61 13.33 14.62; N114 4.36 12.06 15.92; O115 3.28 11.95 16.10", "saddle 2": "O57 5.31 11.09 11.83; O78 3.74 13.03 12.45; Si81 5.04 12.24 13.05; O85 6.44 13.08 12.79; O105 4.28 10.71 13.93; H109 4.58 9.79 13.75; F113 4.98 12.79 14.59; N114 3.62 10.50 15.46; O115 3.18 11.45 15.86", "the path's end": "O57 5.28 11.15 11.66; O78 3.73 13.11 12.41; Si81 5.08 12.31 12.76; O85 6.34 13.31 12.83; O105 2.78 8.48 15.34; H109 3.67 8.43 14.92; F113 4.93 11.67 14.19; N114 2.88 9.66 16.13; O115 1.87 9.88 16.69"}, "run_times": ["search for the step's paths with the learned potential PET-MAD and D3(BJ) (115 atoms): 4,172 s on 16 vCPUs (AMD EPYC).", "starts for a second search with the learned potential PET-MAD and D3(BJ) (115 atoms): 449 s on 8 vCPUs (AMD EPYC).", "searches for saddles and their ends with a learned potential, and not DFT (115 atoms): 195 s on one shared H100.", "single points on a second search's paths with the learned potential PET-MAD and D3(BJ) (115 atoms): 265 s on 4 vCPUs (AMD EPYC).", "r²SCAN+rVV10 relaxation, with the learned potential PET-MAD choosing the steps, 10 runs (111 to 115 atoms): 48 to 199 s each on 16 vCPUs (AMD EPYC, Intel Xeon).", "r²SCAN+rVV10 single point, with a search for lower electronic states, 16 runs (111 to 115 atoms): 46 to 121 s each on 16 vCPUs (AMD EPYC, Intel Xeon).", "r²SCAN+rVV10 relaxation of a molecule in the DFT code, with the learned potential PET-MAD choosing the steps, 2 runs (3 to 4 atoms): 26 to 32 s each on 8 vCPUs (AMD EPYC, Intel Xeon).", "r²SCAN+rVV10 single point of a molecule in the DFT code, with a search for lower electronic states, 2 runs (3 to 4 atoms): 22 to 46 s each on 8 vCPUs (AMD EPYC, Intel Xeon).", "r²SCAN+rVV10 search for saddles and their ends in the DFT code, with the learned potential PET-MAD choosing the steps (115 atoms): 1,887 s on 16 vCPUs (AMD EPYC).", "search for the lowest product with the learned potential PET-MAD and D3(BJ) (115 atoms): 253 s on 16 vCPUs (AMD EPYC).", "first guesses at the step's saddles with the learned potential PET-MAD and D3(BJ) (115 atoms): 397 s on 16 vCPUs (AMD EPYC).", "relaxations with a learned potential, and not DFT (111 atoms): 23 s on one shared H100.", "checks of the proposed structures with the learned potential PET-MAD and D3(BJ) (115 atoms): 65 s on 8 vCPUs (AMD EPYC).", "rev-vdW-DF2 single point, with a search for lower electronic states, 2 runs (111 to 112 atoms): 29 to 135 s each on 16 vCPUs (AMD EPYC, Intel Xeon).", "RPBE single point, with a search for lower electronic states, 2 runs (111 to 112 atoms): 27 to 38 s each on 16 vCPUs (AMD EPYC).", "HSE06-D3(BJ) single point, with a search for lower electronic states, 2 runs (111 to 112 atoms): 16 to 17 s each on one H200.", "ωB97M-V single point, with a search for lower electronic states, 2 runs (111 to 112 atoms): 26 to 27 s each on one H200.", "rev-vdW-DF2 single point of a molecule in the DFT code, with a search for lower electronic states, 2 runs (3 to 4 atoms): 15 to 24 s each on 8 vCPUs (AMD EPYC).", "RPBE single point of a molecule in the DFT code, with a search for lower electronic states, 2 runs (3 to 4 atoms): 7 to 14 s each on 8 vCPUs (AMD EPYC).", "HSE06-D3(BJ) single point of a molecule in the DFT code, with a search for lower electronic states, 2 runs (3 to 4 atoms): 19 to 28 s each on 8 vCPUs (AMD EPYC, Intel Xeon).", "ωB97M-V single point of a molecule in the DFT code, with a search for lower electronic states, 2 runs (3 to 4 atoms): 43 to 92 s each on 8 vCPUs (AMD EPYC).", "rev-vdW-DF2 single points on 5 structures in the DFT code, with a search for lower electronic states (115 atoms): 287 s on 16 vCPUs (AMD EPYC).", "RPBE single points on 5 structures in the DFT code, with a search for lower electronic states (115 atoms): 190 s on 16 vCPUs (Intel Xeon).", "HSE06-D3(BJ) single points on 5 structures in the DFT code, with a search for lower electronic states (115 atoms): 60 s on one H200.", "ωB97M-V single points on 5 structures in the DFT code, with a search for lower electronic states (115 atoms): 124 s on one H200.", "r²SCAN+rVV10 force constants by finite differences in the DFT code, 6 runs (111 to 115 atoms): 216 to 702 s each on 16 vCPUs (AMD EPYC, Intel Xeon).", "r²SCAN+rVV10 force constants by finite differences in the DFT code, 2 runs (3 to 4 atoms): 52 to 82 s each on 8 vCPUs (AMD EPYC).", "single points of a molecule or a capped cluster in HSE06-D3(BJ), ωB97M-V, r²SCAN+rVV10, in a triple-zeta basis, in the DFT code, 9 runs (3 to 12 atoms): 3 to 15 s each on 8 vCPUs (AMD EPYC, AMD EPYC 9755, Intel Xeon).", "CCSD(T) of a molecule or a capped cluster in a triple-zeta basis, with MP2 in a quadruple-zeta one, in the DFT code, 5 runs (3 to 9 atoms): 5 to 33 s each on 8 vCPUs (AMD EPYC, AMD EPYC 9755, Intel Xeon).", "CCSD(T) of a molecule or a capped cluster in a triple-zeta basis, with MP2 in a quadruple-zeta one, in the DFT code, 4 runs (12 atoms): 48 to 52 s each on 16 vCPUs (AMD EPYC, Intel Xeon)."]}